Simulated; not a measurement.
{"material": "amorphous Ge₃₅Sb₂₄Te₂₉S₁₂", "nominal_atomic_percent": {"Ge": 35.0, "S": 12.0, "Sb": 24.0, "Te": 29.0}, "how_its_cells_were_made": "A learned potential (a NEP) cooled 6 melts of about 100 atoms (starting temperature 1200 K) at 0.7 K/ps, under 0.3 GPa, and another, PET-MAD, annealed them. VASP, in r²SCAN+rVV10 without spin, then relaxed each glass's atoms and volume at 0 K. The melts were cooled under a load, which was chosen to bring six trial glasses near their measured densities. So fast a quench leaves more disorder than a real glass has, and the composition may really crystallise or unmix.", "cells": 6, "density": {"method": "The volume that VASP's r²SCAN+rVV10 gave after the learned potential's quench.", "known_error": "It was about 4% under the measured density in 32 chalcogenide glasses and films.", "g_per_cm3": 5.33}, "thermal_conductivity": {"method": "Calculated by the harmonic theory of Allen and Feldman, in r²SCAN+rVV10 without spin, by our plane-wave PAW DFT code. That relaxed each cell's atoms again at its volume, to 0.003 eV/Å, and found its force constants by perturbation theory, at 300 eV and Γ. They were interpolated to 4×4×4 wavevectors, with the long-ranged forces of the Born charges. Those forces are left out in cells 1, 2, 4 and 5, where the filled and empty levels at that k-point, which may be a defect's, lie within 0.5 eV, and the levels there are smeared by 0.05 eV. A mode's diffusivity sums its couplings to the others by the heat flux, and we gave that sum's delta function a Gaussian's standard deviation of 0.37 to 0.39 meV, which is four spacings of the lower half of the modes. The modes have Bose–Einstein statistics, and the structure is frozen at every temperature. Anharmonicity, the long free paths of sound waves, any electrons' heat and a film's interfaces are left out.", "known_error": "It usually reads low, and it failed its check on changes. For about 35 chalcogenide glasses and films at room temperature, it gave a median of about 0.75 of the measured value, and 0.6 to 1.15 for eight in ten. Most bulk selenides read about 0.7, as did Ge₂Sb₂Te₅, the best-measured film, while one laboratory's films and two Te-rich glasses mostly read high. It followed the changes among bulk Ge–Ga–Se glasses, but among like tellurides it did worse than assuming none. Other temperatures are unchecked, and many such glasses soften or crystallise below 600 K.", "numerical_tests": "In tests on about ten chalcogenide cells, another k-point moved the value at 300 K by up to 4%, and the recommended 500 eV by about 1% at most. Leaving out the Born charges' forces lowered it by 2 to 6%. VASP's force constants, with our own sum, gave 7% more in one cell. Twice the atoms moved GeSe₂'s by −1 ± 3%.", "at_300_k_w_per_m_k": 0.156, "its_standard_error_over_the_cells": 0.005, "by_cell_at_300_k_w_per_m_k": {"1": 0.158, "2": 0.141, "3": 0.145, "4": 0.156, "5": 0.169, "6": 0.166}, "thermal_diffusivity_at_300_k_mm2_per_s": 0.117, "by_temperature_w_per_m_k": {"100 K": 0.144, "150 K": 0.151, "200 K": 0.154, "250 K": 0.155, "300 K": 0.156, "400 K": 0.157, "500 K": 0.157, "600 K": 0.157}}, "minimum_thermal_conductivity": {"method": "Cahill and Pohl's formula, for comparison, with the speeds of sound from Voigt's averages of VASP's r²SCAN+rVV10 elastic constants. For those a learned potential proposed how the ions follow a strain.", "known_error": "It reads high. For about 35 chalcogenides, the value at 300 K was a median 1.3 times the measured one, and 1.1 to 2.1 for eight in ten. Such cells' Young's moduli average about 14% under the measured ones, so the speeds are probably a little low.", "longitudinal_and_transverse_speeds_km_per_s": [2.63, 1.47], "at_300_k_w_per_m_k": 0.32, "at_high_temperature_w_per_m_k": 0.32}, "thermodynamics": {"method": "Our harmonic sums over the same r²SCAN+rVV10 modes of our DFT code, at constant volume.", "known_error": "They weren't checked against measurements. They leave out anharmonicity, expansion, the glass transition and the configurational entropy.", "heat_capacity_j_per_g_k": {"100 K": 0.193, "150 K": 0.224, "200 K": 0.238, "250 K": 0.246, "300 K": 0.25, "400 K": 0.255, "500 K": 0.257, "600 K": 0.258}, "vibrational_entropy_at_300_k_j_per_k_and_mole_of_atoms": 43.1, "zero_point_energy_mev_per_atom": 24.0}, "vibrations": {"method": "Our sums over the same harmonic r²SCAN+rVV10 modes and Allen–Feldman diffusivities of our DFT code, with the cells pooled. A participation ratio is 1 where all atoms share a mode's energy equally.", "known_error": "They weren't checked against measurements. In four cells of various glasses, VASP's wavenumbers agreed within about 5 cm⁻¹ (root mean square). So small a cell describes the lowest band poorly, and overstates a localised mode's participation ratio.", "columns": ["per cent of the modes", "their mean diffusivity in mm²/s", "per cent of the conductivity at 300 K", "their mean participation ratio at Γ", "per cent of the infrared intensity at Γ, by the Born charges of cells 3 and 6"], "by_wavenumber_per_cm": {"0 to 20": [1.9, 0.56, 9.4, 0.26, 0.4], "20 to 40": [8.5, 0.307, 23.4, 0.42, 2.7], "40 to 60": [12.8, 0.213, 24.3, 0.44, 4.0], "60 to 80": [13.3, 0.158, 18.7, 0.44, 5.7], "80 to 100": [8.9, 0.105, 8.2, 0.37, 5.0], "100 to 120": [6.3, 0.071, 3.9, 0.26, 9.9], "120 to 140": [7.8, 0.064, 4.3, 0.26, 10.6], "140 to 160": [9.0, 0.047, 3.7, 0.23, 8.6], "160 to 180": [7.2, 0.029, 1.8, 0.15, 6.4], "180 to 200": [4.9, 0.019, 0.8, 0.1, 4.5], "200 to 220": [5.6, 0.019, 0.9, 0.09, 4.5], "220 to 240": [3.3, 0.011, 0.3, 0.06, 1.6], "240 to 260": [2.7, 0.008, 0.2, 0.04, 3.7], "260 to 280": [1.6, 0.006, 0.1, 0.04, 5.4], "280 to 300": [1.3, 0.006, 0.1, 0.03, 5.1], "300 to 320": [1.7, 0.007, 0.1, 0.03, 7.7], "320 to 340": [1.5, 0.006, 0.1, 0.03, 6.9], "340 to 360": [0.9, 0.002, 0.0, 0.02, 5.2], "360 to 380": [0.6, 0.002, 0.0, 0.02, 2.1], "380 to 400": [0.1, 0.0, 0.0, 0.02, 0.0]}}, "run_times": ["r²SCAN+rVV10 relaxation, perturbation theory and Allen–Feldman sums in our DFT code, 4 runs (100 atoms): 751 to 952 s each on 16 vCPUs (AMD EPYC).", "r²SCAN+rVV10 relaxation, perturbation theory with a field and Allen–Feldman sums in our DFT code, 2 runs (100 atoms): 905 to 917 s each on 16 vCPUs (AMD EPYC)."]}